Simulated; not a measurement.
{"formula": "BaPtBr4", "space_group": "I-4m2", "property": "spin–orbit splittings at the band edges", "method": {"name": "r²SCAN with spin–orbit coupling", "program": "dft", "known_error": "In our tests on 11 semiconductors with no atom heavier than tellurium, r²SCAN's split-off energies were typically 5% under the measured ones (in Carrier and Wei, arXiv:cond-mat/0403409), while its gaps are usually too narrow, and its spin splittings have had only one test against measurement (Sakano et al., arXiv:1205.3005)."}, "notes": ["The bands, and so the gap, were made self-consistent with spin–orbit coupling, with no atom moved.", "Coordinates of k are in the reciprocal axes of the conventional cell.", "The remaining notes are on the crystal's structure and ground state.", "In our tests on compounds of Rh, Ir, Pd, Pt or Au with oxygen or a halogen, the gap in r²SCAN+rVV10 was typically 30 to 50% narrower than HSE06's, which may itself be too wide.", "With spin–orbit coupling a gap in r²SCAN+rVV10 is usually too narrow, so it needn't be nearer the real one than the gap without."], "caution": "Some of these results are doubtful; see the notes after them.", "structure": {"cell": {"a": 7.313, "c": 8.057}, "sites": [["Ba", "2a", 0, 0, 0], ["Pt", "2c", 0, 0.5, 0.25], ["Br", "8h", 0.2367, 0.7367, 0.25]], "relaxed_in": "r²SCAN+rVV10", "starting_structure": "a calculated one from the Alexandria database"}, "values": {"r²SCAN_gap_without_the_coupling_eV": 1.77, "r²SCAN_gap_with_the_coupling_eV": 1.58, "valence_top_at": "near k = (0.58, 0.42, 0)", "conduction_bottom_at": "zone-boundary point k = (0.5, 0.5, 0.5)", "valence_spin_splitting_meV": 22, "valence_spin_splitting_coefficient_α_eV_Å": 0.12, "conduction_spin_splitting_meV": 24}, "ground_state": {"method": "r²SCAN+rVV10", "program": "dft", "energy_above_hull_meV_per_atom": 101, "magnetic_order": "none"}, "notes_on_the_results": {"notes": ["r²SCAN's gap with the coupling, 1.58 eV, is well under HSE06's with spin–orbit coupling, 2.64, which can make the spin splittings many times too large.", "Without the coupling, the valence edge at the zone-boundary point k = (0.5, 0.5, 0) has three levels within 445 meV. With it, the second pair of levels there lies 334 meV lower than the first, and the third 778 meV lower. The closest fit to one threefold level has a split-off energy of 529 meV. That doesn't count as a value, since levels so far apart may be unrelated, and fit by chance.", "Without the coupling, the conduction edge isn't a threefold level that lies clear of the other bands, so it gets no split-off energy.", "Spins at the valence edge: the band's two branches lie 22 meV apart. The edge lies 0.101 Å⁻¹ from the zone-boundary point k = (0.5, 0.5, 0), where time reversal makes them meet, and 4.7 meV higher than the band there. Near that point they part by 2αk, with a linear coefficient α of 0.12 eV Å along [1 −1 0], 0.07 along [0 0 1], and next to nothing at right angles to both. The spins point towards the point or away from it, in a radial pattern. Their component along any one axis makes up at most 59% of their squared length, with each direction of k weighted by its splitting squared. The points that are equivalent to it, or nearly, have other axes, and over them all the share is 35%. Rashba's pattern makes up 0% of the spins' squared length, with the same weights.", "Spins at the conduction edge: the band's two branches lie 24 meV apart, with their spins along [0 0 1]. The edge is a valley away from the k-points at which time reversal makes them meet, so it has no linear coefficient."]}, "run_times": {"this_property": ["r²SCAN single point, 2 runs (6 atoms): 11 s (75 k-points) and 19 s (192 k-points) on 4 vCPUs (Intel Xeon).", "r²SCAN single point with band energies, 2 runs (6 atoms, 75 k-points): 12 s (bands at 37 k-points) and 12 s (bands at 15 k-points) on 4 vCPUs (Intel Xeon).", "r²SCAN+SOC single point with band energies (6 atoms, 75 k-points, with a search for the band edges over many further k-points): 26 s on 16 vCPUs (Intel Xeon).", "Together these used 11 vCPU-minutes."]}}